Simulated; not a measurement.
{"formula": "Ag2MnF6", "space_group": "P4_2/mnm", "property": "orbital make-up of the electronic states", "method": {"name": "r²SCAN+U (U = 1.7 eV on Mn), with Löwdin's projections of the states", "program": "our DFT code", "known_error": "In our tests on eleven compounds of Cr to Ni, VASP's U, which acts on other orbitals than our DFT code's, gave the d states 1 to 9 points more of the valence edge, in one made the lowest empty state another band's, and moved the d states' centre up by up to 0.4 eV and the anion's p down by up to 0.6 in the five where those were compared, while another choice of orbitals often changes a share by 10 to 60% of itself."}, "notes": ["Our DFT code projects the states on free atoms' orbitals, made orthogonal by Löwdin's method, and our own script averages over energy, so counts and shares are approximate.", "A shell's centre is the mean energy of the middle 80% of its filled states, over all its element's atoms, and its marks are the means around their 10% and 90% points. Its count includes its share of the bonds, so a formally empty shell has one too.", "What a shell has below the lowest energy that is counted, as in the 2s bands of N, O and F, is left out, so its count can be short.", "Energies are from the valence-band top, and states are counted down to −12 eV. A shell may have gaps between its marks, so its centre is a mean and needn't be a level. Weight in a distant band can pull a mark far out, and the centre too.", "The U lowers the filled states of the shell that it acts on and raises the empty ones, so these figures depend on its size.", "The shares of the highest filled and the lowest empty state are means over any states that are degenerate with them. Those within 0.3 eV can differ, since a flatter band nearby can outweigh that state.", "The rest of the states lies in shells that aren't named, such as most elements' outer s, or in no orbital, as between the atoms. Most metals' empty p shells aren't projected on, so their neighbours' counts and shares take in part of that weight.", "The remaining notes are on the crystal's structure and ground state.", "In our tests on five chlorides and bromides, the gap in r²SCAN with a U was up to 1.5 eV too narrow. We have tested no fluoride, whose gap may be several eV too narrow.", "r²SCAN+U can choose the wrong magnetic order, or give one to a crystal that really has none."], "values": {"filled_shells": {"Ag 4d": {"electrons_per_atom": 9.9, "centre_eV": -0.78, "lower_mark_eV": -2.5, "upper_mark_eV": -0.2}, "Mn 3d": {"electrons_per_atom": 4.6, "centre_eV": -5.03, "lower_mark_eV": -6.5, "upper_mark_eV": -1.9}, "F 2p": {"electrons_per_atom": 5.6, "centre_eV": -4.16, "lower_mark_eV": -6.1, "upper_mark_eV": -2.3}}, "shares_within_0.3_eV_of_the_valence_band_top_percent": {"Ag 4d": 80, "F 2p": 17, "Mn 3d": 2, "the rest": 1}, "shares_within_0.3_eV_of_the_conduction_band_bottom_percent": {"Mn 3d": 57, "F 2p": 32, "Ag 4d": 3, "the rest": 7}, "shares_of_the_highest_filled_state_percent": {"Ag 4d": 80, "F 2p": 18, "Mn 3d": 1, "the rest": 1}, "shares_of_the_lowest_empty_state_percent": {"Mn 3d": 58, "F 2p": 27, "Ag 4d": 2, "the rest": 13}, "other_spins_edge_below_the_valence_band_top_eV": 0.05, "other_spins_edge_above_the_conduction_band_bottom_eV": 1.28, "top_and_bottom_have_opposite_spins": false}, "structure": {"cell": {"a": 5.097, "c": 10.117}, "sites": [["Ag", "4e", 0, 0, 0.3409], ["Mn", "2a", 0, 0, 0], ["F", "4f", 0.2529, 0.2529, 0], ["F", "8j", 0.3241, 0.3241, 0.369]], "relaxed_in": "r²SCAN+U (U = 1.7 eV on Mn)", "starting_structure": "a calculated one from the Alexandria database"}, "ground_state": {"method": "r²SCAN+U", "program": "our DFT code", "energy_above_hull_meV_per_atom": 0, "magnetic_order": "ferromagnetic"}, "run_times": {"this_property": ["Our DFT code, r²SCAN+U single point with density of states (18 atoms, 75 k-points, 726-point k-mesh for the density of states, spin-polarised): 46 s on 16 vCPUs (AMD EPYC)."]}}